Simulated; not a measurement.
{"material": "amorphous SiO₂/largely crystalline HfO₂ with an oxide layer of 75% Sn and 25% Mg", "family": "dipole layers between amorphous silica and largely crystalline hafnia", "design": {"dopant": "Sn", "codopant": "Mg", "share": 25}, "added_cations_1e14_per_cm2": {"Mg": 1.81, "Sn": 5.44}, "method": "Learned potentials made this structure. NEP89 quenched the two films, and PET-MAD relaxed them, and then, with every mass set to 25 u, melted the middle of the stack at 5000 K, held it at 3200 K for 4.5 ps, cooled it to 1400 K in 9 ps and then to 100 K, and relaxed it. r²SCAN in our DFT code at 500 eV (PAW, Γ point, dipole correction) then relaxed it for up to 12 steps, towards 0.12 eV/Å. Atoms tagged 0 stayed where the potentials put them, and those tagged 2 moved as one body. The undoped stacks' and crystalline oxides' values were calculated beforehand in our DFT code, with the same PAW files. A threshold shift is the vacuum step of a blank, which is the same stack with a layer of HfO₂, less this stack's.", "check_against_measurements": {"summary": "This method missed its check against measured shifts twice. At first, against the stack with no layer, only three of La, Al, Y, Mg and Sc had the right sign, where four were asked. The blank was brought in after that, and Ti, Ta, Sr and three lanthanides were tried, the last with Y standing in for them in the melt. Differences between layers were then 0.32 V off (root mean square), where 0.25 was allowed and predicting no change gives 0.44. Against the blank, ten of the 11 shifts were too negative, and two of the three measured as positive weren't reproduced. The most negative shift was about twice the largest reported for it, and for the four new elements with negative measured shifts, differences were no better than predicting none. So the check supports a large change's direction, and not its size. Most measured doses are unknown, and two values are inferred from abstracts. The other elements, and the gap, thickness and energy, are unchecked.", "properties": {"threshold shift": {"bar": "missed, with differences between layers 0.32 V off, where 0.25 was allowed and predicting no change gives 0.44, and two of three measured positive shifts not reproduced", "least_change_taken_as_resolved": "0.75 V"}}}, "limits": "There is no silicon channel, gate metal or fixed charge, and the layer was put at the interface by hand. The potentials have no explicit long-range electrostatics. PET-MAD's energies favour large dipoles more than r²SCAN's do, so it probably exaggerates differences between layers. The slab's free faces can set its gap. The melt's height is fixed by an assumed volume for each oxide, which the added thickness mostly repeats.", "zero_of_the_shifts": "The blank only adds HfO₂ to HfO₂, which should shift nothing, yet its vacuum step lies 0.26 ± 0.05 V from that of the stack with no layer, for an unknown cause. So the zero of these shifts is unsure by about that much, and those from the blank were mostly more negative than the measured ones. This layer's mean shift is negative from the blank and positive from the stack with no layer, so the calculation doesn't show which way it moves a threshold.", "cells": 116, "threshold_shift_V": {"mean": -0.098, "standard_error": 0.077}, "added_thickness_angstrom": {"mean": 2.433, "standard_error": 0.025}, "slab_gap_r2SCAN_plus_HSE06_opening_eV": {"mean": 3.68, "standard_error": 0.062}, "energy_per_cation_from_crystalline_oxide_eV": {"mean": 0.625, "standard_error": 0.031}, "single_cells_shifts_V": [-0.55, 0.62, -0.04, -0.64, -0.05, 0.29, -0.24, -0.21, -0.9, 1.34, -1.04, -1.78, -0.21, 0.24, -0.29, -0.52, 1.07, 1.64, -0.08, -0.43, 0.16, -0.36, -1.46, 0.52, 0.28, -1.17, -0.46, 0.56, -1.23, 0.24, 0.63, 1.26, -0.65, -1.3, 0.6, 1.99, -1.24, 0.12, 1.24, 0.22, 1.61, -0.03, 0.68, 0.21, 1.01, -0.25, -0.54, -0.24, 0.08, 0.54, 0.45, 0.44, 0.23, 0.46, -0.15, -2.1, 0.21, -0.33, -0.58, -0.92, -0.79, -1.08, -0.61, -0.48, 0.13, -0.21, -1.12, 0.61, -0.71, -1.0, 0.25, -0.3, -0.53, -0.5, 0.53, -0.21, 0.03, -2.63, 0.65, 1.02, -0.44, -0.34, 0.33, 0.24, 0.13, 0.33, -0.23, 0.66, -0.56, -0.9, -1.31, -1.1, -1.0, -0.75, -0.96, 1.9, 0.6, 0.98, 0.22, 0.67, -0.43, 1.33, -0.84, 0.03, -0.19, 0.98, -0.38, -0.13, -0.41, 0.83, -0.83, 1.2, -0.48, -1.81, -0.58, -0.08], "report": "Means over 116 cells, each ± its standard error. Learned potentials melted, quenched and relaxed them, and r²SCAN relaxed their middles further.\nLeft out: 11 because the gap was under 0.2 eV; 1 because an atom of the melt reached an outer face.\nThreshold shift from the blank: −0.10 ± 0.08 V. Single cells scatter by 0.83 V, with quartiles of −0.58, −0.17 and +0.45 V.\nThat is a dipole of −0.04 ± 0.03 D for each added cation, counted positive where the hafnia's side is positive.\nFrom the stack with no layer, the shift would be +0.18 ± 0.09 V. The check against measurements didn't settle which zero is better. Of its oxygens, 42% also bind Si and 55% Hf. Its depths have a standard deviation of 2.4 Å.\nSn: effective coordination number 4.9, with Sn–O bonds of 2.03 Å. Of its oxygens, 37% also bind Si and 57% Hf. Its depths have a standard deviation of 1.9 Å.\nAgainst the stack with no layer, Si–O–Si bridges change by −2.2 ± 0.2 a cell, and oxygens on just one Si by +4.6 ± 0.4. Against the blank, whose HfO₂ itself opens about two bridges, they change by −0.2 ± 0.2 and +0.5 ± 0.4.\nCells with an O–O bond: 1.\nThickness added to the stack with no layer: +2.43 ± 0.02 Å. The melt was held 2.47 Å taller, by an assumed 34.0 Å³ for each added cation with its oxygen, so this thickness mostly repeats an input.\nGap of the whole slab: 3.68 ± 0.06 eV, against 5.09 in the blank. It is r²SCAN's mean of 2.61 eV, plus the 1.07 eV that HSE06 adds in 4 of the cells.\nIn r²SCAN the highest filled state lies 95% on O, with 28% in the two unmelted outer layers. In r²SCAN the lowest empty state lies 58% on O, 33% on Sn, with 2% in the two unmelted outer layers. A state's shares are as our DFT code divides it among the atoms, and another division would give other shares.\nEnergy to take in a cation from MgO (space group 225, relaxed in r²SCAN in VASP) and SnO₂ (space group 136, relaxed in r²SCAN in VASP): +0.63 ± 0.03 eV. It includes what the fast quench leaves in the glass.\nr²SCAN's root mean square force on the melted atoms was 0.21 eV/Å before it relaxed them. The largest force left in a cell has a median of 0.11 eV/Å, and is at most 3.64.", "run_times": ["melt and quench of 2 cells with the learned potential PET-MAD, 64 runs (166 atoms): 2,126 to 6,181 s each on 4 vCPUs (AMD EPYC, Intel Xeon).", "r²SCAN relaxation in our DFT code, 127 runs (166 atoms): 137 to 1,280 s each on 16 vCPUs (AMD EPYC, Intel Xeon).", "HSE06 single point in our DFT code, 4 runs (166 atoms): 487 to 764 s each on 16 vCPUs (AMD EPYC, Intel Xeon)."]}